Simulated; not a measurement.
{"formula": "Fe3Cr2Si3O12", "space_group": "Cc", "property": "orbital make-up of the electronic states", "method": {"name": "r²SCAN+U (U = 2.5 eV on Fe and 1 eV on Cr), with Löwdin's projections of the states", "program": "our DFT code", "known_error": "In our tests on eleven compounds of Cr to Ni, VASP's U, which acts on other orbitals than our DFT code's, gave the d states 1 to 9 points more of the valence edge, in one made the lowest empty state another band's, and moved the d states' centre up by up to 0.4 eV and the anion's p down by up to 0.6 in the five where those were compared, while another choice of orbitals often changes a share by 10 to 60% of itself."}, "notes": ["Our DFT code projects the states on free atoms' orbitals, made orthogonal by Löwdin's method, and our own script averages over energy, so counts and shares are approximate.", "A shell's centre is the mean energy of the middle 80% of its filled states, over all its element's atoms, and its marks are the means around their 10% and 90% points. Its count includes its share of the bonds, so a formally empty shell has one too.", "What a shell has below the lowest energy that is counted, as in the 2s bands of N, O and F, is left out, so its count can be short.", "Energies are from the valence-band top, and states are counted down to −12 eV. A shell may have gaps between its marks, so its centre is a mean and needn't be a level. Weight in a distant band can pull a mark far out, and the centre too.", "The U lowers the filled states of the shell that it acts on and raises the empty ones, so these figures depend on its size.", "The shares of the highest filled and the lowest empty state are means over any states that are degenerate with them. Those within 0.3 eV can differ, since a flatter band nearby can outweigh that state.", "The rest of the states lies in shells that aren't named, such as most elements' outer s, or in no orbital, as between the atoms. Most metals' empty p shells aren't projected on, so their neighbours' counts and shares take in part of that weight.", "The remaining notes are on the crystal's structure and ground state.", "In our tests on oxides, the gap in r²SCAN with a U missed measured ones by 0.5 eV on average, and was about as often too wide as too narrow.", "r²SCAN+U can choose the wrong magnetic order, or give one to a crystal that really has none.", "With a U, an order of the d orbitals can distort a crystal far more than it really does."], "caution": "The crystal's structure or ground state is in some doubt; see the notes after the results.", "structure": {"cell": {"a": 11.693, "b": 16.554, "c": 10.102, "beta": 125.17}, "sites": [["Fe", "4a", 0, 0.063, 0], ["Fe", "4a", 0.1218, 0.4369, 0.248], ["Fe", "4a", 0.249, 0.1863, 0.0014], ["Fe", "4a", 0.3098, 0.1266, 0.3713], ["Fe", "4a", 0.3114, 0.3739, 0.8751], ["Fe", "4a", 0.3697, 0.1871, 0.7485], ["Cr", "4a", 0.0602, 0.2505, 0.1235], ["Cr", "4a", 0.0608, 0.25, 0.6242], ["Cr", "4a", 0.3117, 0.0005, 0.6241], ["Cr", "4a", 0.3116, 0.4997, 0.6244], ["Si", "4a", 0.0004, 0.4369, 0.4997], ["Si", "4a", 0.0611, 0.3762, 0.8747], ["Si", "4a", 0.062, 0.1242, 0.3754], ["Si", "4a", 0.1227, 0.0633, 0.7479], ["Si", "4a", 0.2504, 0.3124, 0.4995], ["Si", "4a", 0.3719, 0.3131, 0.2473], ["O", "4a", 0.015, 0.1884, 0.9319], ["O", "4a", 0.0439, 0.3545, 0.0204], ["O", "4a", 0.0807, 0.1467, 0.2309], ["O", "4a", 0.1061, 0.3116, 0.316], ["O", "4a", 0.1302, 0.3036, 0.8324], ["O", "4a", 0.166, 0.0614, 0.9335], ["O", "4a", 0.1658, 0.4531, 0.6426], ["O", "4a", 0.1691, 0.4504, 0.9139], ["O", "4a", 0.1743, 0.155, 0.7455], ["O", "4a", 0.1958, 0.0079, 0.2079], ["O", "4a", 0.2252, 0.1049, 0.5223], ["O", "4a", 0.2263, 0.2919, 0.6404], ["O", "4a", 0.2592, 0.2416, 0.2075], ["O", "4a", 0.3088, 0.4034, 0.5072], ["O", "4a", 0.3148, 0.4042, 0.2419], ["O", "4a", 0.3604, 0.2404, 0.5338], ["O", "4a", 0.3962, 0.2935, 0.1064], ["O", "4a", 0.3975, 0.1036, 0.2294], ["O", "4a", 0.4263, 0.0081, 0.5383], ["O", "4a", 0.448, 0.1546, 0.002], ["O", "4a", 0.4548, 0.4505, 0.8352], ["O", "4a", 0.4573, 0.4537, 0.1062], ["O", "4a", 0.4594, 0.0608, 0.8151], ["O", "4a", 0.491, 0.3037, 0.9163]], "relaxed_in": "r²SCAN+U (U = 2.5 eV on Fe and 1 eV on Cr)", "starting_structure": "a calculated one from the Materials Project"}, "values": {"filled_shells": {"Fe 3d": {"electrons_per_atom": 6.2, "centre_eV": -3.37, "lower_mark_eV": -5.8, "upper_mark_eV": -0.3}, "Cr 3d": {"electrons_per_atom": 4.1, "centre_eV": -2.68, "lower_mark_eV": -6.4, "upper_mark_eV": -0.6}, "Si 3p": {"electrons_per_atom": 0.9, "centre_eV": -5.81, "lower_mark_eV": -7.0, "upper_mark_eV": -3.0}, "O 2p": {"electrons_per_atom": 5.1, "centre_eV": -4.27, "lower_mark_eV": -7.0, "upper_mark_eV": -1.9}}, "shares_within_0.3_eV_of_the_valence_band_top_percent": {"Fe 3d": 91, "O 2p": 6, "Cr 3d": 2, "the rest": 1}, "shares_within_0.3_eV_of_the_conduction_band_bottom_percent": {"Fe 3d": 58, "Cr 3d": 27, "O 2p": 8, "Si 3p": 1, "the rest": 6}, "shares_of_the_highest_filled_state_percent": {"Fe 3d": 95, "O 2p": 5, "the rest": 1}, "shares_of_the_lowest_empty_state_percent": {"Fe 3d": 86, "Cr 3d": 8, "O 2p": 4, "the rest": 2}, "other_spins_edge_below_the_valence_band_top_eV": 0.22, "other_spins_edge_above_the_conduction_band_bottom_eV": 0.15, "top_and_bottom_have_opposite_spins": false}, "ground_state": {"method": "r²SCAN+U", "program": "our DFT code", "energy_above_hull_meV_per_atom": 34, "magnetic_order": "ferromagnetic", "kind_of_order_is_decided_in_this_method": false}, "notes_on_the_results": {"notes": ["The remaining notes are on the crystal's structure and ground state.", "The crystal's structure is within 0.1 Å of space group Ia-3d.", "The crystal's relaxation began in space group Ia-3d with 80 atoms in the primitive cell, and didn't keep that symmetry.", "The magnetic order is undecided, since the lowest states are too close to rank with confidence.", "The electrons with a U may settle in several states, and this is the lowest that a search found in this cell."]}, "run_times": {"this_property": ["Our DFT code, r²SCAN+U single point with density of states (80 atoms, 3×3×3 k-mesh, 7×7×7 k-mesh for the density of states, spin-polarised): 42 min on 16 vCPUs (AMD EPYC)."]}}